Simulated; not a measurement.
{"formula": "KZn(BH4)3", "space_group": "R3", "property": "band gap under pressure", "method": {"name": "r²SCAN, from cells of slightly less and more volume with the shape and atoms relaxed, at 0 K", "program": "dft", "known_error": "In our tests of r²SCAN on nine mostly stiff crystals without moments, the gap's dE/d ln V was on average 1.0 eV from the measured one and its dE/dP 7 meV per GPa, though a soft crystal's error per GPa can be many times that."}, "notes": ["The remaining notes are on the crystal's structure and ground state.", "The gap in r²SCAN is typically 20 to 30% too narrow, by our tests."], "caution": "The crystal's structure or ground state is in some doubt; see the notes after the results.", "structure": {"cell": {"a": 7.549, "c": 11.835}, "sites": [["K", "3a", 0, 0, -0.0112], ["Zn", "3a", 0, 0, 0.4935], ["B", "9b", 0.0306, 0.3882, 0.1545], ["H", "9b", 0.047, 0.2242, 0.576], ["H", "9b", 0.1171, 0.4401, 0.8441], ["H", "9b", 0.1519, 0.4469, 0.0731], ["H", "9b", 0.1882, 0.4432, 0.4609]], "relaxed_in": "r²SCAN", "starting_structure": "a measured one from the Crystallography Open Database"}, "values": {"gap_slope_with_pressure_meV_per_GPa": -250, "gap_slope_with_log_volume_eV": 1.95, "least_direct_gap_slope_with_log_volume_eV": 1.57, "hydrostatic_bulk_modulus_GPa": 7.8}, "ground_state": {"method": "r²SCAN", "program": "dft", "energy_above_hull_meV_per_atom": 16, "band_gap_eV": 6.55, "magnetic_order": "none"}, "notes_on_the_results": {"notes": ["With 2% less and more volume (steps of 0.02 in ln V), and the shape and atoms relaxed, the pressure changes by +0.17 and −0.15 GPa, which is a bulk modulus of 7.8 GPa. Each 1% of volume changes a by 0.32% and c by 0.35%.", "The r²SCAN gap changes by −39 meV when squeezed and by +39 meV when stretched, so dE/d ln V is 1.95 eV and dE/dP is −250.5 meV per GPa.", "The least direct gap changes by −31 meV when squeezed and by +32 meV when stretched, so its dE/d ln V is 1.57 eV and its dE/dP is −201.8 meV per GPa.", "The remaining notes are on the crystal's structure and ground state.", "Its volume ends 6% larger and its cell's c ends 8% longer than in the measured structure from which it began, which is beyond the usual error."]}, "run_times": {"this_property": ["r²SCAN relaxation in a fixed cell, 5 runs (17 atoms, 200 k-points): from 9 s (1 step) to 15 s (5 steps) on 16 vCPUs (AMD EPYC), summing to 62 s.", "r²SCAN single point with band energies, 3 runs (17 atoms, 50 k-points): from 10 s to 12 s (both of those: bands at 37 k-points) on 4 vCPUs (AMD EPYC), summing to 32 s.", "Together these used 19 vCPU-minutes."]}}